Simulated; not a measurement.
{"formula": "SrLa2YS4", "space_group": "P2/m", "property": "orbital make-up of the electronic states", "method": {"name": "r²SCAN, with Löwdin's projections of the states", "program": "our DFT code", "known_error": "In our tests on 61 crystals, our DFT code and VASP agreed within 0.05 eV on a centre and 1 point on a share nine times in ten, but another choice of orbitals often changes a share by 10 to 60% of itself, and typically moves a centre by 0.1 eV, or by 0.3 for an early metal's d and 0.7 for a metal's p."}, "notes": ["Our DFT code projects the states on free atoms' orbitals, made orthogonal by Löwdin's method, and our own script averages over energy, so counts and shares are approximate.", "A shell's centre is the mean energy of the middle 80% of its filled states, over all its element's atoms, and its marks are the means around their 10% and 90% points. Its count includes its share of the bonds, so a formally empty shell has one too.", "Energies are from the Fermi level, and states are counted down to −12 eV, or −17 for La 5d, Y 4d and S 3p. A shell may have gaps between its marks, so its centre is a mean and needn't be a level. Weight in a distant band can pull a mark far out, and the centre too.", "Densities of states are of both spins, and are converged to about 5%, except beside narrow peaks and in dips. Those at the Fermi level are averaged over about 0.1 eV, so beside a steep edge they take in its tail.", "The rest of the states lies in shells that aren't named, such as most elements' outer s, or in no orbital, as between the atoms. Most metals' empty p shells aren't projected on, so their neighbours' counts and shares take in part of that weight.", "The empty d shell of Sr is projected on for the shares, and not for the counts.", "The d shells of Sr, La and Y are wide enough to take in part of the neighbours' states, so their weight in the filled states and at the Fermi level can be too high.", "The f shell of La is empty in the free atom, so its count is mixed in from other states, and its weight in the filled states and at the Fermi level depends much on the projection."], "values": {"filled_shells": {"La 5d": {"electrons_per_atom": 2.1, "centre_eV": null, "lower_mark_eV": null, "upper_mark_eV": -0.3}, "La 4f": {"electrons_per_atom": 0.2, "centre_eV": -2.68, "lower_mark_eV": -5.1, "upper_mark_eV": -0.1}, "Y 4d": {"electrons_per_atom": 2.0, "centre_eV": null, "lower_mark_eV": null, "upper_mark_eV": -0.4}, "S 3p": {"electrons_per_atom": 4.7, "centre_eV": -4.75, "lower_mark_eV": -5.7, "upper_mark_eV": -4.0}}, "states_at_the_fermi_level_per_eV_per_atom": 0.43, "mean_states_per_eV_per_atom_in_ranges_from_the_fermi_level": {"−1.5 to 0 eV": 0.25, "−0.3 to 0 eV": 0.36, "0 to 0.3 eV": 0.52, "0 to 1.5 eV": 0.99}, "shares_at_the_fermi_level_percent": {"La 5d": 51, "Y 4d": 18, "La 4f": 11, "Sr 4d": 7, "S 3p": 7, "the rest": 6}, "states_at_the_fermi_level_per_eV_per_atom_of_its_element": {"Sr 4d": 0.26, "La 5d": 0.88, "La 4f": 0.19, "Y 4d": 0.62, "S 3p": 0.062}}, "structure": {"cell": {"a": 7.127, "b": 4.093, "c": 7.158, "beta": 109.08}, "sites": [["Sr", "1a", 0, 0, 0], ["La", "1f", 0, 0.5, 0.5], ["La", "1g", 0.5, 0, 0.5], ["Y", "1e", 0.5, 0.5, 0], ["S", "2m", 0.2645, 0, 0.7649], ["S", "2n", 0.2582, 0.5, 0.2426]], "relaxed_in": "r²SCAN", "starting_structure": "a calculated one from the Alexandria database"}, "ground_state": {"method": "r²SCAN", "program": "our DFT code", "energy_above_hull_meV_per_atom": 48, "magnetic_order": "none"}, "notes_on_the_results": {"notes": ["Part of La 5d lies far down, among the s bands, which pull its lower mark down to −10.2 eV, and can pull its centre too, which comes out at −3.48 eV, so neither is given as a value.", "Part of Y 4d lies far down, among the s bands, which pull its lower mark down to −10.6 eV, and can pull its centre too, which comes out at −3.90 eV, so neither is given as a value.", "Within 1.5 eV of the Fermi level the density of states, per eV and atom and averaged over about 0.1 eV, is highest (3.74) at the upper end of that range. Within 1.5 eV of the Fermi level it is lowest (0.068) at the lower end of that range."]}, "run_times": {"this_property": ["Our DFT code, r²SCAN single point with density of states, 2 runs (8 atoms, 324 k-points, 1,600-point k-mesh for the density of states): 30 s each on 16 vCPUs (AMD EPYC).", "Of these, the runs added for the analysis of the shells (methods run: r²SCAN) used 8.0 vCPU-minutes.", "Of these, the runs added for the analysis of the Fermi level (methods run: r²SCAN) used 8.0 vCPU-minutes.", "A calculation may also rest on runs that weren't added for it."]}}